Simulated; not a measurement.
{"formula": "Fr2CaSnCl6", "space_group": "Fm-3m", "property": "electric field gradients and quadrupole couplings", "method": {"name": "r²SCAN+rVV10", "program": "dft", "known_error": "In our tests on 74 crystals, 83 quadrupole couplings of various elements lay typically 10% from the measured ones, and within 25% four times in five, though small ones can be far off."}, "notes": ["The gradients are for atoms at rest. Vzz is the tensor's principal value of largest size. A coupling is the size of eQVzz/h, for the isotope's tabulated quadrupole moment Q (Stone, IAEA, INDC(NDS)-0833, 2021).", "Spin–orbit coupling is left out, which can move the gradients at and beside Sn. In our tests it moved some heavy elements' by next to nothing, and Bi's in Bi₂Se₃ by over half.", "The remaining notes are on the crystal's structure and ground state.", "Nearly all the compounds of Fr from which the hull is built are copies of like elements' compounds, so a missing competing phase is likelier than usual.", "The gap of a halide in r²SCAN+rVV10 is typically 25 to 35% too narrow, by our tests.", "With spin–orbit coupling a gap in r²SCAN+rVV10 is usually too narrow, so it needn't be nearer the real one than the gap without."], "values": {"sites": {"Fr": {"Vzz_1e21_V_per_m2": 0.0}, "Ca": {"Vzz_1e21_V_per_m2": 0.0}, "Sn": {"Vzz_1e21_V_per_m2": 0.0}, "Cl": {"Vzz_1e21_V_per_m2": 6.01, "asymmetry": 0.0, "Vzz_axis": "along ⟨100⟩ (along its bonds to Ca and Sn)", "isotope": "35Cl", "quadrupole_coupling_size_MHz": 11.9, "highest_NQR_line_MHz": 5.94}}}, "structure": {"cell": {"a": 10.956}, "sites": [["Fr", "8c", 0.25, 0.25, 0.25], ["Ca", "4a", 0, 0, 0], ["Sn", "4b", 0.5, 0.5, 0.5], ["Cl", "24e", 0.2455, 0, 0]], "relaxed_in": "r²SCAN+rVV10", "starting_structure": "a guess, made by putting other elements into another crystal's structure, with its cell estimated from like compounds, by learned potentials and a fit to DFT's volumes"}, "ground_state": {"method": "r²SCAN+rVV10", "program": "dft", "energy_above_hull_meV_per_atom": 21, "magnetic_order": "none"}, "notes_on_the_results": {"notes": ["Among the atoms of Cl, Vzz lies along 3 different directions.", "By Löwdin's projections, Cl's p orbital along the axis of Vzz holds 1.76 electrons, and the two across it 1.92 each on average. These counts move charge from anions to cations, so they compare only between sites with like neighbours, and to about 0.03 electron. In our tests an imbalance of under 0.2 electron followed the gradient poorly."]}, "run_times": {"this_property": ["r²SCAN+rVV10 single point with electric field gradients (10 atoms, 5×5×5 k-mesh): 29 s on 4 vCPUs (Intel Xeon).", "r²SCAN+rVV10 single point (10 atoms, 5×5×5 k-mesh): 38 s on 4 vCPUs (Intel Xeon).", "Together these used 4.5 vCPU-minutes."]}}